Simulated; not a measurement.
{"formula": "OsP4", "space_group": "P-1", "property": "infrared spectrum", "method": {"name": "r²SCAN, from the harmonic vibrations at Γ and the Born charges", "program": "dft", "known_error": "In our tests of r²SCAN on 200 measured infrared and Raman lines of 41 crystals, half of the frequencies were within 1.6% and nine in ten within 7%, soft ones worst, but no intensity was compared with a measurement."}, "notes": ["By symmetry, the optical modes are 21Ag, seen in Raman spectra alone; and 21Au, seen in infrared spectra alone.", "Only a few kinds of bond are examined in naming a mode's motion, so it may also stretch others.", "The lines are at their harmonic, transverse frequencies. Stability away from Γ wasn't calculated. Intensities are areas, averaged over directions and for a mole of the formula as it's written. A relative one has the largest as 100, and is null where symmetry forbids the line. Only the main shares of the kinetic energy are given.", "The values leave out spin–orbit coupling.", "The remaining notes are on the crystal's structure and ground state.", "The gap in r²SCAN is typically 20 to 30% too narrow, by our tests."], "values": {"infrared_active_lines": 21, "strongest_line_cm-1": 253, "its_intensity_km_per_mol": 336, "total_intensity_km_per_mol": 1348, "highest_polar_longitudinal_frequency_cm-1": 527, "lines": [{"frequency_cm-1": 147, "symmetry": "Ag", "relative_intensity": null, "raman_active": true, "kinetic_energy": "Os 94%"}, {"frequency_cm-1": 149, "symmetry": "Au", "relative_intensity": 0, "raman_active": false, "kinetic_energy": "Os 93%"}, {"frequency_cm-1": 156, "symmetry": "Au", "relative_intensity": 0, "raman_active": false, "kinetic_energy": "Os 90%"}, {"frequency_cm-1": 157, "symmetry": "Ag", "relative_intensity": null, "raman_active": true, "kinetic_energy": "Os 86%"}, {"frequency_cm-1": 165, "symmetry": "Au", "relative_intensity": 0, "raman_active": false, "kinetic_energy": "Os 92%"}, {"frequency_cm-1": 181, "symmetry": "Ag", "relative_intensity": null, "raman_active": true, "kinetic_energy": "Os 90%"}, {"frequency_cm-1": 212, "symmetry": "Au", "relative_intensity": 33, "raman_active": false, "kinetic_energy": "P 86%"}, {"frequency_cm-1": 227, "symmetry": "Ag", "relative_intensity": null, "raman_active": true, "kinetic_energy": "P 90%"}, {"frequency_cm-1": 235, "symmetry": "Au", "relative_intensity": 37, "raman_active": false, "kinetic_energy": "P 76%, Os 24%"}, {"frequency_cm-1": 243, "symmetry": "Au", "relative_intensity": 8, "raman_active": false, "kinetic_energy": "P 95%"}, {"frequency_cm-1": 247, "symmetry": "Ag", "relative_intensity": null, "raman_active": true, "kinetic_energy": "P 99%"}, {"frequency_cm-1": 253, "symmetry": "Au", "relative_intensity": 100, "raman_active": false, "kinetic_energy": "P 69%, Os 31%"}, {"frequency_cm-1": 262, "symmetry": "Au", "relative_intensity": 49, "raman_active": false, "kinetic_energy": "P 84%, Os 16%"}, {"frequency_cm-1": 264, "symmetry": "Ag", "relative_intensity": null, "raman_active": true, "kinetic_energy": "P 95%"}, {"frequency_cm-1": 269, "symmetry": "Au", "relative_intensity": 79, "raman_active": false, "kinetic_energy": "P 80%, Os 20%"}, {"frequency_cm-1": 286, "symmetry": "Ag", "relative_intensity": null, "raman_active": true, "kinetic_energy": "P 99%"}, {"frequency_cm-1": 297, "symmetry": "Au", "relative_intensity": 10, "raman_active": false, "kinetic_energy": "P 95%"}, {"frequency_cm-1": 305, "symmetry": "Au", "relative_intensity": 7, "raman_active": false, "kinetic_energy": "P 93%"}, {"frequency_cm-1": 313, "symmetry": "Ag", "relative_intensity": null, "raman_active": true, "kinetic_energy": "P 96%"}, {"frequency_cm-1": 329, "symmetry": "Au", "relative_intensity": 8, "raman_active": false, "kinetic_energy": "P 96%"}, {"frequency_cm-1": 337, "symmetry": "Ag", "relative_intensity": null, "raman_active": true, "kinetic_energy": "P 97%"}, {"frequency_cm-1": 346, "symmetry": "Au", "relative_intensity": 32, "raman_active": false, "kinetic_energy": "P 91%"}, {"frequency_cm-1": 357, "symmetry": "Ag", "relative_intensity": null, "raman_active": true, "kinetic_energy": "P 100%"}, {"frequency_cm-1": 364, "symmetry": "Au", "relative_intensity": 9, "raman_active": false, "kinetic_energy": "P 97%"}, {"frequency_cm-1": 378, "symmetry": "Ag", "relative_intensity": null, "raman_active": true, "kinetic_energy": "P 97%"}, {"frequency_cm-1": 380, "symmetry": "Au", "relative_intensity": 4, "raman_active": false, "kinetic_energy": "P 99%", "motion": "stretches P–P"}, {"frequency_cm-1": 394, "symmetry": "Ag", "relative_intensity": null, "raman_active": true, "kinetic_energy": "P 100%", "motion": "stretches P–P"}, {"frequency_cm-1": 403, "symmetry": "Ag", "relative_intensity": null, "raman_active": true, "kinetic_energy": "P 100%"}, {"frequency_cm-1": 420, "symmetry": "Ag", "relative_intensity": null, "raman_active": true, "kinetic_energy": "P 100%"}, {"frequency_cm-1": 428, "symmetry": "Au", "relative_intensity": 0, "raman_active": false, "kinetic_energy": "P 98%"}, {"frequency_cm-1": 438, "symmetry": "Au", "relative_intensity": 9, "raman_active": false, "kinetic_energy": "P 99%", "motion": "stretches P–P"}, {"frequency_cm-1": 462, "symmetry": "Au", "relative_intensity": 5, "raman_active": false, "kinetic_energy": "P 100%", "motion": "stretches P–P"}, {"frequency_cm-1": 463, "symmetry": "Ag", "relative_intensity": null, "raman_active": true, "kinetic_energy": "P 99%", "motion": "stretches P–P"}, {"frequency_cm-1": 470, "symmetry": "Au", "relative_intensity": 8, "raman_active": false, "kinetic_energy": "P 100%", "motion": "stretches P–P"}, {"frequency_cm-1": 476, "symmetry": "Ag", "relative_intensity": null, "raman_active": true, "kinetic_energy": "P 100%", "motion": "stretches P–P"}, {"frequency_cm-1": 488, "symmetry": "Ag", "relative_intensity": null, "raman_active": true, "kinetic_energy": "P 100%", "motion": "stretches P–P"}, {"frequency_cm-1": 492, "symmetry": "Ag", "relative_intensity": null, "raman_active": true, "kinetic_energy": "P 100%", "motion": "stretches P–P"}, {"frequency_cm-1": 499, "symmetry": "Ag", "relative_intensity": null, "raman_active": true, "kinetic_energy": "P 100%", "motion": "stretches P–P"}, {"frequency_cm-1": 509, "symmetry": "Au", "relative_intensity": 0, "raman_active": false, "kinetic_energy": "P 100%", "motion": "stretches P–P"}, {"frequency_cm-1": 527, "symmetry": "Au", "relative_intensity": 2, "raman_active": false, "kinetic_energy": "P 99%", "motion": "stretches P–P"}, {"frequency_cm-1": 529, "symmetry": "Ag", "relative_intensity": null, "raman_active": true, "kinetic_energy": "P 100%", "motion": "stretches P–P"}, {"frequency_cm-1": 543, "symmetry": "Ag", "relative_intensity": null, "raman_active": true, "kinetic_energy": "P 100%", "motion": "stretches P–P"}]}, "structure": {"cell": {"a": 4.735, "b": 7.177, "c": 7.567, "alpha": 111.22, "beta": 90.36, "gamma": 100.45}, "sites": [["Os", "1a", 0, 0, 0], ["Os", "2i", 0.0594, 0.6281, 0.3284], ["P", "2i", 0.1788, 0.1615, 0.7849], ["P", "2i", 0.2057, 0.7037, 0.8767], ["P", "2i", 0.2724, 0.4271, 0.4509], ["P", "2i", 0.3412, 0.9138, 0.5611], ["P", "2i", 0.3915, 0.1701, 0.2311], ["P", "2i", 0.4008, 0.6334, 0.1007]], "relaxed_in": "r²SCAN", "starting_structure": "a calculated one from the Materials Project"}, "ground_state": {"method": "r²SCAN", "program": "dft", "energy_above_hull_meV_per_atom": 0, "magnetic_order": "none"}, "notes_on_the_results": {"notes": ["The Born charges, as means over directions and each element's atoms, are −5.67 for Os and 1.42 for P. A line's dipole needn't follow from the mean Born charges, since their principal values run from 0.41 to 2.19 for P."]}, "run_times": {"this_property": ["r²SCAN DFPT Γ-point phonons, permittivity and Born charges with their ground state (15 atoms, 72 k-points, further k-points of its own for the field's response): 1.7 min on 16 vCPUs (AMD EPYC)."]}}